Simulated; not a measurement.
{"material": "amorphous SiO₂/largely crystalline HfO₂ with an oxide layer of 75% Al and 25% Nb", "family": "dipole layers between amorphous silica and largely crystalline hafnia", "design": {"dopant": "Nb", "codopant": "Al", "share": 75}, "added_cations_1e14_per_cm2": {"Al": 5.44, "Nb": 1.81}, "method": "Learned potentials made this structure. NEP89 quenched the two films, and PET-MAD relaxed them, and then, with every mass set to 25 u, melted the middle of the stack at 5000 K, held it at 3200 K for 4.5 ps, cooled it to 1400 K in 9 ps and then to 100 K, and relaxed it. r²SCAN at 500 eV (PAW, Γ point, dipole correction) then relaxed it for up to 12 steps, towards 0.12 eV/Å. Atoms tagged 0 stayed where the potentials put them, and those tagged 2 moved as one body. The undoped stacks' and crystalline oxides' values were calculated beforehand in the DFT code, with the same PAW files. A threshold shift is the vacuum step of a blank, which is the same stack with a layer of HfO₂, less this stack's.", "check_against_measurements": "This method missed its check: for six elements, differences between mean shifts were 0.32 V off, where 0.25 was allowed and predicting no change gives 0.44. That supports a large change's direction, and not its size. The other quantities are unchecked. Measured with Al alone, in other stacks: +40 mV for each 10¹⁴/cm² (Suarez-Segovia et al., IEEE Electron Device Letters), and +0.12 V for 0.56 nm of its oxide (Zheng et al., IEEE Transactions on Electron Devices, 2022). No measured shift was compared for Nb.", "limits": "There is no silicon channel, gate metal or fixed charge, and the layer was put at the interface by hand. The potentials have no explicit long-range electrostatics. PET-MAD's energies favour large dipoles more than r²SCAN's do, so it probably exaggerates differences between layers. The slab's free faces can set its gap. The melt's height is fixed by an assumed volume for each oxide, which the added thickness mostly repeats.", "note": "This is one small glass. Its step scatters from glass to glass by 0.6 to 1.2 V, depending on the layer, so only the mean of many is a prediction. A state's shares are as the DFT code divides it among the atoms, and another division would give other shares.", "zero_of_the_shifts": "The blank only adds HfO₂ to HfO₂, which should shift nothing, yet its vacuum step lies 0.26 ± 0.05 V from that of the stack with no layer, for an unknown cause. So the zero of these shifts is unsure by about that much, and those from the blank were mostly more negative than the measured ones.", "threshold_shift_of_all_cells_V": {"mean": 0.291, "standard_error": 0.074, "cells": 128, "mean_from_the_stack_with_no_layer": 0.556}, "r2SCAN": {"vacuum_step_hafnia_less_silica_eV": -3.129, "slab_gap_eV": 2.383, "highest_filled_state_shares": {"O": 0.95, "Si": 0.03, "Hf": 0.0, "Al": 0.02, "Nb": 0.0}, "lowest_empty_state_shares": {"O": 0.3, "Si": 0.0, "Hf": 0.08, "Al": 0.0, "Nb": 0.62}, "threshold_shift_V": 1.579, "largest_force_left_eV_per_angstrom": 0.109, "dopants": {"Al": {"effective_coordination_number": 4.03, "oxygen_bond_angstrom": 1.785, "share_of_its_oxygens_on_Si": 0.45, "share_of_its_oxygens_on_Hf": 0.64}, "Nb": {"effective_coordination_number": 4.63, "oxygen_bond_angstrom": 1.924, "share_of_its_oxygens_on_Si": 0.09, "share_of_its_oxygens_on_Hf": 0.91}}, "Si_O_Si_bridges": 42, "oxygens_on_one_Si": 12, "O_O_bonds": 0}, "structure_from_the_learned_potentials": {"cell_angstrom": [10.5, 10.5, 29.0], "elements": "O O Si O O O O O O O Si O O O Si Si O O Si Si O O Si Si O O Si O Si Si O Si Si Si Si Si O Si Si O Si O Si O O O O O Si O O O O O O Si O O O O O O O Si O O Si O O O O O Hf O O Hf O O O O O Hf Hf Hf O Hf O O O O Hf O O O Hf O O Hf Hf O O O O O O O Hf O O O Hf Hf Hf O O O O O O O O Hf O O O Hf Hf Hf O Hf O Hf O O Hf O O O O Hf Hf Hf O O O O O Al O O O Al O Al O O O O O O Al Nb Nb Al Al O", "tags": "0101110100101101000010010111110001110000000001010000111101111101111110002112122122111122222122111122112112122111211221212211211212222112112212211111111111111111111111", "positions_angstrom": [[8.918, 8.432, 8.378], [3.558, 0.368, 12.258], [9.775, 1.052, 7.144], [8.078, 10.126, 10.096], [10.005, 8.15, 10.596], [5.75, 0.466, 10.997], [4.837, 8.443, 7.976], [8.14, 5.012, 14.216], [6.283, 1.078, 8.591], [0.777, 1.049, 6.556], [6.337, 7.942, 11.934], [5.702, 6.305, 5.547], [0.718, 0.379, 11.02], [4.439, 6.567, 9.849], [7.134, 6.383, 6.419], [0.656, 10.266, 12.525], [3.78, 4.45, 5.292], [2.109, 9.531, 5.432], [1.842, 8.138, 6.273], [5.511, 2.351, 7.946], [10.322, 6.514, 12.567], [2.535, 3.349, 7.246], [4.111, 5.93, 5.943], [8.672, 3.383, 10.42], [6.579, 3.515, 7.723], [1.302, 8.745, 12.408], [0.388, 1.518, 9.979], [3.821, 5.803, 14.156], [0.633, 7.502, 11.584], [8.59, 8.59, 9.952], [4.159, 5.885, 7.567], [8.142, 3.76, 7.445], [2.794, 3.078, 8.815], [3.85, 3.2, 15.757], [3.122, 5.738, 10.448], [7.482, 3.956, 13.048], [8.94, 2.442, 6.844], [2.239, 0.499, 6.13], [9.228, 8.556, 6.787], [8.087, 7.658, 6.018], [5.133, 6.892, 8.41], [8.111, 5.044, 6.42], [3.501, 2.99, 5.981], [4.367, 2.756, 9.014], [4.866, 2.257, 6.471], [9.59, 10.076, 12.816], [2.849, 6.98, 5.624], [3.771, 5.039, 11.754], [3.508, 9.333, 8.305], [3.264, 0.193, 7.411], [6.653, 6.576, 7.962], [2.259, 8.384, 7.842], [7.341, 7.748, 10.629], [8.718, 7.683, 20.064], [2.541, 4.519, 9.554], [4.399, 10.099, 11.188], [0.204, 7.961, 6.33], [1.865, 6.718, 10.818], [7.617, 2.181, 10.467], [5.909, 6.516, 12.549], [4.922, 8.629, 11.597], [10.16, 2.8, 10.671], [8.663, 4.085, 8.956], [6.969, 0.786, 10.036], [3.546, 9.85, 9.814], [8.182, 4.355, 11.634], [4.815, 5.393, 12.93], [1.8, 1.978, 9.36], [2.468, 4.127, 15.904], [9.102, 10.183, 6.535], [2.8, 1.732, 5.199], [9.939, 0.973, 8.764], [10.349, 8.012, 23.374], [5.024, 10.117, 20.174], [6.651, 1.89, 15.877], [6.848, 2.764, 23.377], [1.585, 7.966, 19.751], [1.602, 4.057, 23.749], [3.349, 1.288, 21.987], [6.26, 7.531, 19.2], [10.347, 9.263, 21.791], [3.349, 2.762, 23.375], [0.212, 3.89, 16.236], [8.226, 6.758, 18.353], [2.649, 10.338, 17.936], [7.3, 4.179, 16.212], [8.599, 1.618, 23.801], [3.349, 6.539, 21.989], [6.85, 6.538, 21.989], [8.597, 9.307, 23.749], [8.599, 5.426, 22.276], [8.603, 10.328, 20.173], [10.35, 6.541, 21.985], [1.598, 1.616, 23.799], [9.628, 9.01, 16.436], [1.888, 2.661, 19.439], [6.232, 0.141, 18.053], [0.03, 3.918, 19.706], [3.349, 8.013, 23.376], [5.098, 1.616, 23.8], [1.483, 0.018, 20.156], [0.529, 5.374, 14.88], [10.348, 1.29, 21.988], [7.855, 2.452, 13.496], [9.154, 7.798, 14.81], [5.099, 6.866, 23.801], [2.759, 9.046, 16.333], [6.848, 9.262, 21.792], [10.348, 4.013, 21.794], [9.981, 2.215, 18.952], [6.905, 9.373, 19.578], [10.206, 8.959, 19.724], [6.85, 8.011, 23.376], [10.319, 7.499, 17.931], [7.277, 3.011, 18.025], [5.094, 4.057, 23.749], [8.595, 4.059, 23.751], [2.309, 6.968, 16.331], [6.849, 1.289, 21.989], [0.952, 9.319, 15.828], [8.601, 6.866, 23.801], [5.099, 0.176, 22.276], [8.787, 5.354, 16.858], [5.11, 5.289, 20.181], [3.348, 4.013, 21.791], [3.435, 3.871, 19.685], [6.726, 4.104, 19.628], [1.597, 0.177, 22.274], [3.525, 5.312, 18.299], [5.098, 5.427, 22.276], [5.098, 9.307, 23.749], [8.597, 0.178, 22.276], [6.848, 4.012, 21.793], [5.862, 4.139, 13.173], [3.186, 9.36, 19.662], [1.597, 9.307, 23.747], [1.668, 5.207, 20.159], [0.594, 4.81, 17.958], [3.349, 9.261, 21.792], [10.349, 2.762, 23.377], [1.787, 6.536, 18.327], [1.598, 5.427, 22.276], [1.597, 6.866, 23.801], [10.297, 10.218, 18.069], [9.017, 2.899, 15.84], [8.648, 4.904, 19.897], [3.691, 2.322, 14.453], [3.092, 0.779, 13.851], [7.991, 8.614, 17.664], [5.24, 4.064, 16.016], [1.025, 2.043, 16.72], [8.164, 1.576, 14.958], [3.727, 7.833, 18.355], [4.967, 6.436, 18.666], [8.551, 10.371, 15.236], [3.954, 2.158, 17.081], [6.477, 5.439, 17.996], [3.642, 10.02, 15.007], [5.154, 2.765, 19.395], [7.081, 8.769, 13.08], [9.586, 6.197, 14.08], [5.775, 1.789, 17.53], [1.007, 1.194, 18.329], [8.53, 9.216, 13.8], [2.369, 5.707, 15.082], [1.348, 0.697, 13.634]]}, "structure_after_r2SCAN": {"cell_angstrom": [10.5, 10.5, 29.0], "elements": "O O Si O O O O O O O Si O O O Si Si O O Si Si O O Si Si O O Si O Si Si O Si Si Si Si Si O Si Si O Si O Si O O O O O Si O O O O O O Si O O O O O O O Si O O Si O O O O O Hf O O Hf O O O O O Hf Hf Hf O Hf O O O O Hf O O O Hf O O Hf Hf O O O O O O O Hf O O O Hf Hf Hf O O O O O O O O Hf O O O Hf Hf Hf O Hf O Hf O O Hf O O O O Hf Hf Hf O O O O O Al O O O Al O Al O O O O O O Al Nb Nb Al Al O", "tags": "0101110100101101000010010111110001110000000001010000111101111101111110002112122122111122222122111122112112122111211221212211211212222112112212211111111111111111111111", "positions_angstrom": [[8.918, 8.432, 8.378], [3.591, 0.23, 12.296], [9.775, 1.052, 7.144], [8.084, 10.098, 10.117], [10.047, 8.103, 10.607], [5.761, 0.455, 10.998], [4.837, 8.443, 7.976], [8.28, 4.883, 14.269], [6.283, 1.078, 8.591], [0.777, 1.049, 6.556], [6.428, 7.866, 11.968], [5.702, 6.305, 5.547], [0.708, 0.384, 11.061], [4.472, 6.542, 9.861], [7.134, 6.383, 6.419], [0.693, 10.227, 12.545], [3.78, 4.45, 5.292], [2.109, 9.531, 5.432], [1.842, 8.138, 6.273], [5.511, 2.351, 7.946], [10.403, 6.465, 12.604], [2.535, 3.349, 7.246], [4.111, 5.93, 5.943], [8.7, 3.359, 10.405], [6.579, 3.515, 7.723], [1.334, 8.711, 12.411], [0.405, 1.502, 9.975], [3.956, 5.655, 14.191], [0.684, 7.458, 11.59], [8.632, 8.569, 9.956], [4.159, 5.885, 7.567], [8.142, 3.76, 7.445], [2.794, 3.078, 8.815], [4.03, 3.008, 15.795], [3.176, 5.699, 10.464], [7.584, 3.863, 13.078], [8.94, 2.442, 6.844], [2.239, 0.499, 6.13], [9.228, 8.556, 6.787], [8.087, 7.658, 6.018], [5.133, 6.892, 8.41], [8.111, 5.044, 6.42], [3.501, 2.99, 5.981], [4.367, 2.756, 9.014], [4.866, 2.257, 6.471], [9.633, 10.016, 12.893], [2.849, 6.98, 5.624], [3.848, 4.969, 11.754], [3.508, 9.333, 8.305], [3.264, 0.193, 7.411], [6.653, 6.576, 7.962], [2.259, 8.384, 7.842], [7.42, 7.701, 10.662], [8.916, 7.466, 20.152], [2.548, 4.506, 9.574], [4.452, 10.03, 11.192], [0.204, 7.961, 6.33], [1.93, 6.682, 10.862], [7.643, 2.157, 10.482], [5.984, 6.423, 12.537], [5.036, 8.588, 11.625], [10.188, 2.791, 10.664], [8.663, 4.085, 8.956], [6.98, 0.771, 10.028], [3.57, 9.789, 9.837], [8.262, 4.298, 11.674], [4.912, 5.289, 12.919], [1.824, 1.954, 9.373], [2.646, 3.947, 15.96], [9.102, 10.183, 6.535], [2.8, 1.732, 5.199], [9.939, 0.973, 8.764], [10.551, 7.759, 23.457], [5.225, 9.884, 20.263], [6.862, 1.664, 15.934], [7.051, 2.511, 23.46], [1.785, 7.748, 19.834], [1.804, 3.804, 23.831], [3.551, 1.036, 22.07], [6.463, 7.311, 19.281], [10.549, 9.011, 21.874], [3.551, 2.51, 23.458], [0.407, 3.712, 16.274], [8.414, 6.547, 18.439], [2.84, 10.112, 18.008], [7.512, 3.974, 16.23], [8.801, 1.366, 23.884], [3.551, 6.287, 22.072], [7.052, 6.286, 22.071], [8.799, 9.054, 23.832], [8.801, 5.174, 22.359], [8.802, 10.102, 20.258], [10.552, 6.288, 22.068], [1.8, 1.364, 23.882], [9.785, 8.844, 16.499], [2.1, 2.441, 19.502], [6.405, -0.044, 18.138], [0.223, 3.704, 19.772], [3.551, 7.76, 23.459], [5.301, 1.364, 23.883], [1.686, -0.204, 20.242], [0.69, 5.216, 14.924], [10.55, 1.037, 22.071], [7.948, 2.371, 13.576], [9.313, 7.633, 14.883], [5.302, 6.614, 23.884], [2.936, 8.865, 16.366], [7.05, 9.01, 21.875], [10.55, 3.761, 21.877], [10.179, 1.982, 19.09], [7.106, 9.159, 19.637], [10.409, 8.73, 19.794], [7.052, 7.759, 23.458], [10.5, 7.289, 18.019], [7.483, 2.812, 18.073], [5.297, 3.805, 23.832], [8.798, 3.806, 23.834], [2.493, 6.769, 16.412], [7.051, 1.037, 22.072], [1.122, 9.133, 15.924], [8.803, 6.614, 23.884], [5.301, -0.076, 22.359], [8.965, 5.147, 16.919], [5.305, 5.074, 20.264], [3.551, 3.76, 21.874], [3.634, 3.661, 19.757], [6.926, 3.88, 19.673], [1.8, -0.076, 22.356], [3.718, 5.085, 18.369], [5.301, 5.174, 22.359], [5.3, 9.054, 23.832], [8.8, -0.075, 22.359], [7.051, 3.759, 21.876], [5.968, 4.049, 13.192], [3.387, 9.139, 19.728], [1.799, 9.055, 23.83], [1.867, 4.981, 20.243], [0.773, 4.595, 18.025], [3.551, 9.009, 21.874], [10.551, 2.51, 23.46], [1.976, 6.327, 18.395], [1.8, 5.174, 22.359], [1.8, 6.614, 23.884], [10.496, 10.005, 18.157], [9.224, 2.705, 15.859], [8.845, 4.692, 19.986], [3.818, 2.151, 14.488], [3.155, 0.636, 13.886], [8.185, 8.42, 17.763], [5.439, 3.843, 16.059], [1.2, 1.857, 16.82], [8.351, 1.395, 14.955], [3.934, 7.591, 18.481], [5.17, 6.208, 18.745], [8.722, 10.193, 15.322], [4.145, 1.956, 17.106], [6.658, 5.22, 18.078], [3.739, 9.884, 15.039], [5.349, 2.565, 19.448], [7.19, 8.606, 13.174], [9.743, 6.044, 14.12], [5.97, 1.6, 17.574], [1.208, 0.983, 18.411], [8.659, 9.037, 13.864], [2.53, 5.53, 15.134], [1.405, 0.606, 13.694]]}, "run_times": ["melt and quench of 2 cells with the learned potential PET-MAD, 64 runs (166 atoms): 2,433 to 7,485 s each on 4 vCPUs (AMD EPYC, Intel Xeon).", "r²SCAN relaxation, 128 runs (166 atoms): 93 to 1,123 s each on 16 vCPUs (AMD EPYC, Intel Xeon).", "HSE06 single point, 4 runs (166 atoms): 483 to 681 s each on 16 vCPUs (AMD EPYC)."]}